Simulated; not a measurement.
{"formula": "CaGa2SnO6", "space_group": "R3", "property": "band gap under pressure", "method": {"name": "r²SCAN, from cells of slightly less and more volume with the shape and atoms relaxed, at 0 K", "program": "dft", "known_error": "In our tests of r²SCAN on nine mostly stiff crystals without moments, the gap's dE/d ln V was on average 1.0 eV from the measured one and its dE/dP 7 meV per GPa, though a soft crystal's error per GPa can be many times that."}, "notes": ["The slopes leave out spin–orbit coupling, which can change them.", "The remaining notes are on the crystal's structure and ground state.", "The gap in r²SCAN is typically 20 to 30% too narrow, by our tests."], "values": {"gap_slope_with_pressure_meV_per_GPa": 35.4, "gap_slope_with_log_volume_eV": -5.72, "least_direct_gap_slope_with_log_volume_eV": -6.11, "hydrostatic_bulk_modulus_GPa": 162}, "structure": {"cell": {"a": 5.278, "c": 13.888}, "sites": [["Ca", "3a", 0, 0, 0], ["Ga", "3a", 0, 0, 0.2254], ["Ga", "3a", 0, 0, 0.7276], ["Sn", "3a", 0, 0, 0.5177], ["O", "9b", 0.0327, 0.3407, 0.7949], ["O", "9b", 0.0862, 0.732, 0.2895]], "relaxed_in": "r²SCAN", "starting_structure": "a calculated one from the Alexandria database"}, "ground_state": {"method": "r²SCAN", "program": "dft", "energy_above_hull_meV_per_atom": 79, "band_gap_eV": 2.84, "band_gap_with_spin_orbit_eV": 2.83, "magnetic_order": "none"}, "notes_on_the_results": {"notes": ["With 2% less and more volume (steps of 0.02 in ln V), and the shape and atoms relaxed, the pressure changes by +3.40 and −3.07 GPa, which is a bulk modulus of 162 GPa. Each 1% of volume changes a by 0.26% and c by 0.49%.", "The r²SCAN gap changes by +113 meV when squeezed and by −116 meV when stretched, so dE/d ln V is −5.72 eV and dE/dP is 35.4 meV per GPa.", "The least direct gap changes by +121 meV when squeezed and by −123 meV when stretched, so its dE/d ln V is −6.11 eV and its dE/dP is 37.8 meV per GPa."]}, "run_times": {"this_property": ["r²SCAN relaxation in a fixed cell, 5 runs (10 atoms, 7×7×7 k-mesh): from 7 s to 17 s (both of those: 5 steps) on 16 vCPUs, summing to 50 s.", "r²SCAN single point with band energies, 3 runs (10 atoms, 98 k-points, bands at 52 k-points): 14 to 15 s each on 4 vCPUs (Intel Xeon), summing to 43 s.", "Together these used 16 vCPU-minutes."]}}